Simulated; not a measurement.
{"formula": "K2Ca(CO3)2", "space_group": "R-3m", "property": "Seebeck coefficient against doping and temperature", "of": {"carriers": "holes"}, "method": {"name": "Boltzmann equation at a constant relaxation time, on r²SCAN's bands with spin–orbit coupling", "program": "Our DFT code and BoltzTraP2 26.3.1", "known_error": "In our only tests with gaps over 1 eV in r²SCAN, on three oxides and TiCoSb, whose gaps reach 2.2 eV, it fell short of all 14 measured coefficients, typically by a third."}, "notes": ["BoltzTraP2 interpolated the bands from 62 k-points that symmetry leaves distinct, and misses further points near the edges by about 1 meV.", "Each mass is that of one parabolic band with as many holes and the same conductivity or Seebeck coefficient.", "The values without an axis are for grains of all orientations side by side.", "While one sign of carrier conducts, the coefficient depends on how the relaxation time changes with energy, and not on its length. The second set of values has scattering in proportion to the density of states, which in doped crystals missed measurements by more, nearly always falling short, and sometimes had the wrong sign.", "Doping only moves the Fermi level in the static crystal's bands, which is crude at 10²¹ per cm³. Phonon drag and polarons are left out, and whether the crystal can be so doped or so heated isn't calculated.", "The remaining notes are on the crystal's structure and ground state.", "The gap in r²SCAN is typically 20 to 30% too narrow, by our tests."], "caution": "Some of these results are doubtful; see the notes after them.", "values": {"net_doping_per_cm3": [1e+18, 1e+19, 1e+20, 1e+21], "seebeck_coefficient_microvolt_per_K": {"300 K": [642, 445, 251, 92], "600 K": [735, 537, 340, 158], "900 K": [783, 585, 387, 196]}, "seebeck_coefficient_with_scattering_by_density_of_states_microvolt_per_K": {"300 K": [587, 390, 201, 51], "600 K": [677, 479, 283, 104], "900 K": [727, 529, 331, 142]}, "seebeck_coefficient_by_axis_microvolt_per_K": {"a": {"300 K": [644, 447, 253, 93], "600 K": [737, 539, 342, 159], "900 K": [784, 586, 388, 196]}, "c": {"300 K": [607, 409, 214, 63], "600 K": [695, 497, 301, 131], "900 K": [762, 564, 367, 187]}}, "conductivity_over_relaxation_time_1e18_per_ohm_m_s": {"300 K": [0.011, 0.11, 1.1, 10], "600 K": [0.0099, 0.099, 0.98, 9.1], "900 K": [0.0086, 0.086, 0.85, 8.0]}, "conductivity_over_relaxation_time_by_axis_1e18_per_ohm_m_s": {"a": {"300 K": [0.016, 0.16, 1.6, 14], "600 K": [0.014, 0.14, 1.4, 13], "900 K": [0.012, 0.12, 1.2, 12]}, "c": {"300 K": [0.0018, 0.018, 0.17, 0.99], "600 K": [0.0012, 0.012, 0.11, 0.86], "900 K": [0.00088, 0.0088, 0.086, 0.74]}}, "fermi_level_below_the_valence_band_top_eV": {"300 K": [-0.13, -0.07, 0.0, 0.1], "600 K": [-0.32, -0.2, -0.07, 0.08], "900 K": [-0.53, -0.35, -0.17, 0.03]}, "conductivity_mass_in_electron_masses": {"300 K": [2.5, 2.5, 2.6, 2.8], "600 K": [2.8, 2.8, 2.9, 3.1], "900 K": [3.3, 3.3, 3.3, 3.5]}, "seebeck_mass_in_electron_masses": {"300 K": [3.2, 3.2, 3.2, 3.3], "600 K": [3.3, 3.3, 3.3, 3.3], "900 K": [3.1, 3.1, 3.1, 3.1]}, "highest_power_factor_over_relaxation_time_1e10_W_per_m_K2_s": {"300 K": 9.1, "600 K": 23, "900 K": 30}, "doping_at_that_power_factor_per_cm3": {"300 K": 4e+20, "600 K": 1e+21, "900 K": 1e+21}, "seebeck_coefficient_at_that_power_factor_microvolt_per_K": {"300 K": 139, "600 K": 158, "900 K": 196}, "gap_of_these_bands_eV": 5.14}, "structure": {"cell": {"a": 5.381, "c": 17.994}, "sites": [["K", "6c", 0, 0, 0.2088], ["Ca", "3a", 0, 0, 0], ["C", "6c", 0, 0, 0.4125], ["O", "18h", 0.1382, 0.8618, 0.5871]], "relaxed_in": "r²SCAN", "starting_structure": "a measured one from the Crystallography Open Database"}, "ground_state": {"method": "r²SCAN", "program": "our DFT code", "energy_above_hull_meV_per_atom": 0, "magnetic_order": "none"}, "repeats": [{"of": "Boltzmann transport at a constant relaxation time", "report": ["It rests on VASP's bands in r²SCAN, with spin–orbit coupling. Only the bands were repeated. Any amount by which they were moved apart is set by the first code's gaps, and is unchecked. The interpolation, the sums and what is assumed of the scattering are the same for both codes.", "The bands then have a gap of 5.12 eV.", "At the same dopings, the Seebeck coefficients in μV/K are 642, 444, 251 and 92 at 300 K; 735, 536, 340 and 158 at 600 K; 783, 584, 387 and 195 at 900 K.", "The doped conductivities over the relaxation time, in 10¹⁸/(Ω m s), are 0.011, 0.11, 1.1 and 10 at 300 K; 0.01, 0.1, 0.99 and 9.2 at 600 K; 0.0087, 0.086, 0.86 and 8.0 at 900 K."], "run_times": {"this_calculation": ["BoltzTraP2, band interpolation and Boltzmann transport (11 atoms, 5 bands, 62 irreducible k-points): 4 s on 4 vCPUs (Intel Xeon).", "BoltzTraP2, band interpolation and search for valleys (11 atoms, 5 bands, 62 irreducible k-points): 2 s on 4 vCPUs (Intel Xeon)."]}}], "notes_on_the_results": {"notes": ["The bands have a gap of 5.14 eV, against a gap of 5.14 eV without spin–orbit coupling.", "Within 0.3 eV of their top, the valence bands have maxima at Γ (one valley) and at the zone-boundary point k = (0, 0, 1.5) (one valley, 0.12 eV lower). Here k is in the reciprocal axes of the conventional cell. Valleys with a barrier of under 15 meV between them count as one.", "The highest power factor is sought among the dopings of 10¹⁷ to 10²¹ per cm³ that give the coefficient the carriers' own sign, and leave the Fermi level within 0.5 eV of the gap. At 600 and 900 K it is still rising at one of those limits."]}, "run_times": {"this_property": ["Our DFT code, r²SCAN+SOC single point with band energies, 3 runs (11 atoms, 108 k-points): from 6 s (bands at 3 k-points) to 10 s (bands at 47 k-points) on 16 vCPUs (AMD EPYC), summing to 25 s.", "BoltzTraP2, band interpolation and Boltzmann transport (11 atoms, 5 bands, 62 irreducible k-points): 5 s on 4 vCPUs (Intel Xeon).", "BoltzTraP2, band interpolation and search for valleys (11 atoms, 5 bands, 62 irreducible k-points): 2 s on 4 vCPUs (Intel Xeon).", "Together these used 7.1 vCPU-minutes."]}}